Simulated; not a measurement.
{"property": "capture of carriers at a defect's level", "host": "α-Al₂O₃", "formula": "Al2O3", "space_group": "R-3c", "defect": "Ga on a site of Al next to Y on a site of Al", "symbol": "Ga_Al–Y_Al", "level": "(+1/0)", "series": ["Capture at the levels of Ga_Al–Y_Al in α-Al₂O₃", "Capture at the (+1/0) level of Ga_Al in α-Al₂O₃, alone and with a neighbouring defect", "Capture at the (+1/0) level of Y_Al in α-Al₂O₃, alone and with a neighbouring defect"], "method": "Every value is calculated by DFT, and not measured, in our plane-wave PAW DFT code. Each is under its method's name: the screened hybrid HSE06; DD-r²SCAN, which is r²SCAN with a share of 1/ε∞ = 0.322 of unscreened exact exchange; the middle-range hybrid HISS; or plain r²SCAN, whose gap is too narrow. The cell has 190 sites, on r²SCAN's lattice, with one mean-value k-point and smooth cutoffs centred on 510 eV (HSE06 and HISS) and 540 eV (DD-r²SCAN and r²SCAN). Each charge's start came from a search of many sites, shapes and spins in r²SCAN and HSE06, on an earlier build. HSE06 relaxed those starts. To find two states that a downhill path joins, one charge's structure is then given the other charge and relaxed. Each method relaxed both states at those spins, and followed each along the line through the minima, with closed shells kept unpolarised. Lower electronic states were searched for at both minima's structures, and not at the other points. The points take a looser SCF tolerance than the default, which moved a test's energy by under 0.2 meV. Where the carrier leaves its orbital on the defect, the difference of the two curves is extended as a straight line. Levels have Kumagai and Oba's correction (Phys. Rev. B 89, 195205), and count from that method's own band edges. The ions beyond the cell are added, as a second vibration that a point charge displaces, to the relaxation energies, Huang–Rhys factors, light, barriers and cross-sections. Cross-sections follow Alkauskas, Yan and Van de Walle (Phys. Rev. B 90, 075202), on each method's anharmonic curves. All take HSE06's electron–phonon coupling with the bands within 26 meV of the edge, uncorrected for the cell's charge, and a point charge's Sommerfeld factor at HSE06's harmonic mean mass. That analysis is by our own code. There is no spin–orbit coupling, dispersion term, vibrational entropy or narrowing of the gap by vibrations.", "lab_check": {"result": "This kind missed most of the marks that were set before it was compared with measurements. Only its levels passed. The figures are HSE06's, mostly for Si, Ge and GaN, and no gate oxide or silicon nitride was checked.", "levels": "Passed in HSE06 and DD-r²SCAN, and missed in the other two. 55 of 57 were found, and missed by 0.13 eV on average (10% of the gap), and by up to 0.67. DD-r²SCAN's missed by 0.13, HISS's by 0.18 and r²SCAN's by 0.28. Differences within a host missed by 0.14 eV, which is 90% of their mean size, though those over 0.2 eV had the right sign in 93% of pairs. The only three in oxides (Ga₂O₃ and ZnO) were all about 0.4 eV too shallow (34 to 71% of their depth). HSE06's gaps of GaN and AlN are 8% too narrow, and the other hybrids' 5 to 16% too wide. Oxides' gaps may be further off.", "relaxation_energies": "Missed. 20 were too large by 0.17 eV on average (53% of the measured mean), as an offset and not a factor, and the other hybrids' were larger still. In GaN about 0.07 eV of that comes from how the measured ones are defined. Changes within a host were good to 28%, and those over 0.1 eV had the right sign in 96% of pairs. Ten phonon energies were 37% too low, largely as they leave out the ions beyond the cell.", "light": "Missed. All 16 energies were too low, by 0.45 eV on average (17%; DD-r²SCAN's missed by 12% and HISS's by 11%) and by up to 1.3 in ZnO, though changes over 0.2 eV within a host all had the right sign. Ten widths in GaN were within 11% on average, but their order was unreliable.", "cross_sections": "Missed badly. 30 of 44 got a value. The 16 that release under three times their relaxation energy were off by a median factor of 10, and by up to 10⁵. The other 14 were off by a median factor of about 6,000, and by up to 10¹⁰ or more, nearly all too low, as were all 7 at attractive centres.", "barriers": "Missed. The cross-sections' own had a value for only 11, which missed by 0.02 eV on average, or as much as their size. Of the 16 classical barriers on the curves, 8 were under 0.1 eV, and the rest were 0.12 to 2.3 eV. So a high barrier or a small cross-section here doesn't show that the real capture is slow."}, "known_error": "A random sample, of 69 levels of 25 defects, was repeated in HSE06 in a cell about twice as large, at one k-point. In gaps over 2 eV the levels moved by 0.3% of the gap on average, the relaxation energies by 1.5% of their mean and the barriers by 5% of theirs. In narrower gaps those were 1.3%, 7% and 27%, the last mostly in a few cases. Cross-sections typically moved under twofold, but at worst by over 10⁵ (in Ge). By the later, fuller set of those repeats, about one in nine distances between the minima, and one in seven Huang–Rhys factors, moved by 10% or more. Searching 26 crossings in all coordinates changed their barriers by about 20% of their mean, and lowered 5 by over 0.1 eV. In a small cell, VASP's HSE06 repeated 172 sums of the two relaxation energies to 0.3% of their mean in the wider gaps, and to 0.5% in the narrower. In one more it ended in another electronic state, and was 55% higher. A barrier that rests on an extended curve is rough. Searching 61 defects again, with three times the random moves, found a lower state at 7 of their 183 stable charges (4%).", "definitions": "Q is the mass-weighted distance along the straight line from the higher charge's minimum (x = 0) to the lower's (x = 1). A charge's relaxation energy is its energy at the other's structure above its own minimum. Its phonon energy is from the cell's curvature along Q about that minimum, and its Huang–Rhys factor counts the phonons in its relaxation. A barrier on the curves is the least classical energy at which the two states meet, with the carrier at its band's edge. Tunnelling or a crossing off the line can make a real activation energy far lower, and a repulsive centre's field adds to it. Marcus's is (released − λ)²/4λ, for the mean relaxation energy λ, where the two are within twofold. A capture is inverted if it releases more than the final charge's relaxation energy. Light's energies are vertical ones, between the level and that band's edge. They're given where they lie in the gap and both charges keep the carrier on the defect, and don't show that it glows. A width is at half height, for a Gaussian. It takes one vibration along the line for all those in the cell, and so is narrower than they would give wherever soft and stiff ones both take part. A cross-section is for direct capture by many phonons alone, into one final structure, and is the coefficient over √(3kT/m), with the density-of-states mass. It leaves out capture through excited or hydrogen-like states, other vibrations, Auger capture and light, so a real one can be far larger. The carrier is taken to be in its band, though many oxides trap holes by themselves. A host's atom between the sites, with an empty site beside it, has sometimes just swung aside by about 1 Å, with its bonds whole. A small v is a vacancy.", "notes_with_values_in_HSE06_unless_they_name_another_method": ["Some of these results are doubtful; see the notes after them."], "band_gap_eV": {"HSE06": 8.11, "DD-r²SCAN": 10.15, "HISS": 9.45, "r²SCAN": 7.15}, "level_above_valence_band_eV": {"HSE06": 0.53, "DD-r²SCAN": 1.54, "HISS": 1.0, "r²SCAN": -0.03}, "distance_between_the_minima_u½Å": {"HSE06": 2.22, "DD-r²SCAN": 2.37, "HISS": 2.36, "r²SCAN": 1.76}, "longest_move_of_an_atom_Å": {"HSE06": 0.2, "DD-r²SCAN": 0.2, "HISS": 0.2, "r²SCAN": 0.15}, "part_of_each_relaxation_energy_from_ions_beyond_the_cell_eV": 0.39, "states": [{"charge": 1, "net_spin_μB": 1, "structure_in_HSE06": "One Ga lies on a 6-fold site of Al, with 5 O at 1.84 to 2.10 Å. One Y lies 0.33 Å from a 6-fold site of Al, with 8 O at 2.06 to 3.07 Å. Those two atoms are 3.35 Å apart.", "relaxation_is_a_rough_one_from_an_extended_curve_in": "HSE06 and r²SCAN", "relaxation_energy_eV": {"HSE06": 1.13, "DD-r²SCAN": 1.52, "HISS": 1.47, "r²SCAN": 0.69}, "phonon_energy_meV": {"HSE06": 40, "DD-r²SCAN": 44, "HISS": 44, "r²SCAN": 30}, "Huang_Rhys_factor": {"HSE06": 22.0, "DD-r²SCAN": 29.0, "HISS": 28.0, "r²SCAN": 14.0}}, {"charge": 0, "net_spin_μB": 0, "structure_in_HSE06": "One Ga lies on a 6-fold site of Al, with 6 O at 1.87 to 2.09 Å. One Y lies 0.30 Å from a 6-fold site of Al, with 6 O at 2.06 to 2.28 Å. Those two atoms are 3.40 Å apart.", "relaxation_energy_eV": {"HSE06": 1.59, "DD-r²SCAN": 1.82, "HISS": 1.81, "r²SCAN": 1.15}, "phonon_energy_meV": {"HSE06": 48, "DD-r²SCAN": 49, "HISS": 49, "r²SCAN": 47}, "Huang_Rhys_factor": {"HSE06": 29.0, "DD-r²SCAN": 33.0, "HISS": 33.0, "r²SCAN": 20.0}}], "electron_capture": {"reaction": "Ga_Al–Y_Al(+1) + e⁻ → Ga_Al–Y_Al(0)", "centre": "attractive", "energy_released_eV": {"HSE06": 7.58, "DD-r²SCAN": 8.61, "HISS": 8.44, "r²SCAN": 7.19}, "barrier_on_the_curves_eV": {"HSE06": "over 2.5", "DD-r²SCAN": "over 2.5", "HISS": "over 2.5", "r²SCAN": "over 2.5"}, "Marcus's_barrier_eV": {"HSE06": "over 2.5", "DD-r²SCAN": "over 2.5", "HISS": "over 2.5", "r²SCAN": "over 2.5"}, "emitted_light_eV": {"HSE06": 5.99, "DD-r²SCAN": 6.8, "HISS": 6.63, "r²SCAN": 6.03}, "its_width_at_0_K_eV": {"HSE06": 0.74, "DD-r²SCAN": 0.77, "HISS": 0.77, "r²SCAN": 0.71}, "absorbed_light_that_frees_the_carrier_eV": {"DD-r²SCAN": 10.14}, "doubts_on_the_cross_section": "In HSE06 the capture releases over three times its relaxation energy, where one vibration gives far too little, and other routes usually take over. An attractive centre often captures much faster through its hydrogen-like states.", "direct_multiphonon_cross_section_at_300_K_cm²": {"HSE06": "under 1e-24", "DD-r²SCAN": "under 1e-24", "HISS": "under 1e-24", "r²SCAN": "under 1e-24"}, "in_HSE06": {"coupling_eV_per_u½Å": 0.064, "coupling_taken_at": "Ga_Al–Y_Al(+1)", "Sommerfeld_factor_at_300_K": 10.0}}, "hole_capture": {"reaction": "Ga_Al–Y_Al(0) + h⁺ → Ga_Al–Y_Al(+1)", "centre": "neutral", "energy_released_eV": {"HSE06": 0.53, "DD-r²SCAN": 1.54, "HISS": 1.0, "r²SCAN": -0.03}, "barrier_rests_on_an_extended_curve_in": "HSE06, DD-r²SCAN, HISS and r²SCAN", "barrier_on_the_curves_eV": {"DD-r²SCAN": 0.0, "HISS": 0.06}, "Marcus's_barrier_eV": {"HSE06": 0.13, "DD-r²SCAN": 0.0, "HISS": 0.06, "r²SCAN": 0.25}, "absorbed_light_that_frees_the_carrier_eV": {"HSE06": 2.13, "DD-r²SCAN": 3.35, "HISS": 2.81, "r²SCAN": 1.12}, "direct_multiphonon_cross_section_at_300_K_cm²": {"HSE06": 2.5e-17, "DD-r²SCAN": 5.6e-16, "HISS": 9.1e-17, "r²SCAN": 2.9e-19}, "its_range_among_the_hybrids_in_decades": 1.4, "in_HSE06": {"coupling_eV_per_u½Å": 0.0066, "coupling_taken_at": "Ga_Al–Y_Al(+1)", "Sommerfeld_factor_at_300_K": 1.0, "coefficient_at_300_K_cm³_per_s": 2e-10, "cross_section_cm²": {"150 K": 2.1e-17, "450 K": 3.3e-17}, "its_activation_energy_near_300_K_eV": 0.02}}, "agreement_between_methods": {"the_level_lies": {"in the gap's lower half": "HSE06, DD-r²SCAN and HISS", "outside the gap": "r²SCAN"}, "the_lower_barrier_on_the_curves_is": {"the hole's": "HSE06, DD-r²SCAN, HISS and r²SCAN"}, "the_electron's_capture_is": {"inverted": "HSE06, DD-r²SCAN, HISS and r²SCAN"}, "the_hole's_capture_is": {"not inverted": "HSE06, HISS and r²SCAN", "inverted": "DD-r²SCAN"}, "range_of_λ_among_the_hybrids_as_percent_of_its_mean": 20}, "atoms_in_HSE06": {"orbital_that_takes_the_carrier": "By Löwdin's projections at x = 0.5 and one k-point, which can make like atoms differ, it has 50% on O11 (mostly p), 15% on O4 (mostly p) and 13% on O14 (mostly p), and 5% on the half of the atoms that is furthest from the defect.", "bonds_and_near_distances_that_change_most_Å_from_+1_to_0": ["O11–Ga1 2.444 → 2.091", "Al1–O11 1.926 → 1.814", "O15–Al2 1.863 → 1.961", "O1–Ga1 1.841 → 1.926", "O12–Y1 3.021 → 3.102", "O13–Y1 3.220 → 3.149"], "columns": "atom | place at x = 0, in Å from the defect's middle | move to x = 1, in Å | moments at x = 0 and 1, in μB | Bader charges likewise", "nearest_atoms": ["Ga1 | 1.17 -0.64 1.02 | 0.03 -0.10 -0.13 | 0.01 0.00 | 2.02 2.04", "Y1 | -1.17 0.64 -1.02 | -0.03 0.06 -0.02 | 0.01 0.00 | 2.22 2.21", "O1 | 0.36 0.90 1.63 | 0.03 -0.04 -0.01 | 0.00 0.00 | -1.60 -1.62", "O2 | 2.89 -0.81 1.65 | 0.01 0.01 0.03 | 0.01 0.00 | -1.58 -1.61", "O3 | 0.24 -2.13 1.73 | -0.02 -0.01 0.00 | 0.00 0.00 | -1.61 -1.62", "O4 | 0.01 -1.05 -0.47 | -0.15 0.07 -0.03 | 0.11 0.00 | -1.49 -1.56", "O5 | -3.16 0.59 -0.47 | -0.02 -0.01 0.01 | 0.00 0.00 | -1.65 -1.65", "O6 | -0.33 2.44 -0.47 | 0.02 0.03 0.00 | 0.00 0.00 | -1.65 -1.65", "O7 | 1.89 0.59 -0.52 | 0.00 0.03 -0.01 | 0.00 0.00 | -1.65 -1.66", "O8 | -2.00 -0.61 -2.72 | -0.01 0.01 -0.01 | 0.00 0.00 | -1.67 -1.68", "O9 | 0.32 0.64 -2.73 | 0.00 0.00 0.00 | 0.00 0.00 | -1.67 -1.68", "O10 | -1.93 2.02 -2.71 | 0.00 0.03 -0.02 | 0.00 0.00 | -1.67 -1.68", "O11 | 2.08 -2.09 -0.72 | -0.06 0.09 0.17 | 0.63 0.00 | -1.14 -1.66", "Al1 | 3.65 -2.08 0.38 | -0.05 0.00 -0.05 | 0.01 0.00 | 2.59 2.59", "O12 | -1.90 -0.75 1.56 | -0.03 -0.02 0.03 | 0.00 0.00 | -1.72 -1.72", "O13 | -2.66 3.44 -0.50 | 0.00 -0.01 -0.01 | 0.00 0.00 | -1.72 -1.72", "Al2 | 1.12 -3.54 -1.41 | 0.07 0.10 0.06 | 0.01 0.00 | 2.59 2.59", "O14 | 2.64 -3.42 -2.66 | 0.00 -0.03 -0.03 | 0.14 0.00 | -1.62 -1.72", "O15 | 0.42 -4.71 -2.68 | 0.02 0.01 0.02 | 0.00 0.00 | -1.73 -1.73"]}, "curves_in_HSE06": {"columns": "x | Q in u½Å | the cell's energy in eV above its own minimum, of Ga_Al–Y_Al(+1) | of Ga_Al–Y_Al(0). Brackets mark a point that the curve leaves out, as one charge's electrons are changing their state there or before it, and a dash one that wasn't obtained.", "points": ["-1.58 | -3.50 | 2.605 | 7.465", "-1.17 | -2.59 | 1.405 | 5.321", "-0.78 | -1.72 | 0.607 | 3.613", "-0.39 | -0.87 | 0.154 | 2.270", "0.00 | 0.00 | 0.000 | 1.199", "0.25 | 0.55 | 0.058 | 0.689", "0.50 | 1.11 | 0.218 | 0.314", "0.75 | 1.66 | 0.439 | 0.081", "1.00 | 2.22 | (0.600) | 0.000", "1.33 | 2.95 | (0.760) | 0.156", "1.64 | 3.64 | – | 0.627", "1.94 | 4.30 | – | 1.436", "2.22 | 4.92 | – | 2.652"]}, "host_crystal": {"primitive_cell_Å": ["-4.7596 0.0000 0.0000", "2.3798 -4.1219 0.0000", "-2.3798 1.3740 4.3321"], "supercell_matrix": [[-2, -3, -1], [0, 2, -1], [3, 0, -1]], "nearest_image_Å": 12.7, "means_over_directions_in_r²SCAN": {"optical_permittivity": 3.1, "static_permittivity": 10.1, "mean_longitudinal_optical_phonon_meV": 108}, "masses_of_one_band_and_valley_in_HSE06": {"electron": {"density_of_states": 0.38, "harmonic_mean": 0.38}, "hole": {"density_of_states": 2.1, "harmonic_mean": 0.9}}}, "notes_on_the_results": {"notes_with_values_in_HSE06_unless_they_name_another_method": ["This Ga_Al–Y_Al(0) lies 0.05 eV above the lowest that was found at that charge. The level between the two charges' lowest states is at 0.48 eV from the valence band's edge.", "In DD-r²SCAN and HISS the carrier changes its orbital on the defect between the minima. The curves keep to one orbital, so barriers beyond that change are less sure.", "In r²SCAN the level lies outside the gap, so one of the two charges would give up its carrier to a band."]}, "run_times": ["HSE06 relaxation and search for lower electronic states in our DFT code, 3 runs (190 atoms): 18 to 26 s each on one H100.", "HSE06 in our DFT code: both charges' relaxations, the points of both curves, and the searches for lower electronic states (190 atoms): 203 s on one H100.", "HSE06 relaxation of the perfect supercell, and band edges in the primitive cell, in our DFT code (190 atoms): 22 s on one H200.", "HSE06 electron–phonon couplings with the band edges in our DFT code (190 atoms): 120 s on one H100.", "DD-r²SCAN in our DFT code: both charges' relaxations, the points of both curves, and the searches for lower electronic states (190 atoms): 216 s on one H100.", "DD-r²SCAN relaxation of the perfect supercell, and band edges in the primitive cell, in our DFT code (190 atoms): 14 s on one H200.", "HISS in our DFT code: both charges' relaxations, the points of both curves, and the searches for lower electronic states (190 atoms): 236 s on one H100.", "HISS relaxation of the perfect supercell, and band edges in the primitive cell, in our DFT code (190 atoms): 28 s on one H200.", "r²SCAN in our DFT code: both charges' relaxations, the points of both curves, and the searches for lower electronic states (190 atoms): 785 s on 32 vCPUs (AMD EPYC 9755).", "r²SCAN relaxation of the perfect supercell, and band edges in the primitive cell, in our DFT code (190 atoms): 12 s on 32 vCPUs (AMD EPYC)."]}